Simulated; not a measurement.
{"property": "binding of a point defect to a dislocation", "host": "GaN", "host_structure": "wurtzite", "dislocation": "threading mixed (a+c) dislocation", "burgers_vector": "1/3⟨11-23⟩, 6.08 Å long", "line": "[0001]", "glide_plane": "{1-100}", "form": "a bonding from a further search, split or spread over 8 Å", "defect": "Ti in place of Ga", "series": ["Substitutes for Ga, and its vacancy, at the threading mixed (a+c) dislocation in GaN, by defect", "Ti in place of Ga at the dislocations of GaN, by dislocation"], "definition": "The defect's energy in the perfect crystal less that at its best place found at the core, each over the same cell without it, so that a positive value means attraction. The defect is defined by the atoms added and removed, and may take any shape. The main value has the Fermi level at the middle of each method's own gap, and on each side the charge that HSE06 makes stable there, among those found. The cores' own bands keep their filling.", "cell": "A periodic cell of 672 atoms, 10.4 Å long along the line, has two straight dislocations of opposite sign. Each lies 17 Å from the nearest other, and the cell was strained to cancel its mean stress, except along the line. One dislocation takes the defect.", "method": "Plane-wave PAW DFT in our DFT code, at 0 K, with no vibrations or spin–orbit coupling. Every run has a cutoff of 330 eV (the middle of its fade, and below the program's default for many elements) and Gaussian smearing of 0.01 eV. r²SCAN relaxed the structures, at its own lattice. The values in HSE06 and a dielectric-dependent r²SCAN hybrid (18.4% exact exchange, which is 1/ε∞ in r²SCAN) are single points on those. Each supercell's energy follows our DFT code's search for lower electronic states, magnetic ones included. The reference is a perfect supercell of 672 atoms with the same length along the line. Forces are under 0.02 eV/Å, at the k-point (¼, ¼, ¼). Charged cells have Kumagai and Oba's correction, with r²SCAN's static permittivity (a mean of 9.9), and the two cells are aligned by the potential at the atoms farthest from the cores. A charge counts only where our own test finds its carriers bound to the defect, and not spread through the cell or along a core. A carrier that only a hybrid's own relaxation would trap is missed.", "search": "At the core the learned potential PET-MAD made 64 relaxations, from unlike sites and from random leaps. At each charge of the main search another learned potential relaxed 44 starts. DFT relaxed 13 structures: the lowest of those and some sites picked for their strain or bonding, and at other charges its own lowest. The perfect crystal was searched likewise, with 3 in DFT. At the charge +1 HSE06 prefers a state at the core whose place or spin is like the crystal's, and which lies 0.01 eV above r²SCAN's best in r²SCAN, so every method takes that one.", "known_errors": "This kind of calculation missed its small check against measurements. In Si, r²SCAN binds neutral O 44% and neutral B 90% more strongly than measured, and neutral Au 53% more weakly, though measurements average over sites. A weaker check of sites, mostly against images of nitride alloys, passed with 9 of 10: in eight cases in GaN, AlN and diamond (four from one experiment) r²SCAN puts the solute on the observed side of the core, as its size alone would, and in GaN it picks the dislocation that gathers more Al, but not the one that gathers more Mg. Binding energies in other hosts, and the charge levels, are unchecked. In 15 repeats, a cell with 1.8 times the atoms changed r²SCAN's binding by 0.025 eV (3%) on average, and by up to 0.08 eV (20%) for a charged dopant in GaAs. In 5, a longer line changed it by 0.016 eV (1%) on average. In 29 random cases, two searches from different seeds, one twice as wide and neither with exchanges of atoms, gave main values within 0.05 eV in 25. For a vacancy and an interstitial in SiC they differed by 0.6 and 0.7 eV (19 and 66%). In 6 cases the energy at some charge differed by over 0.1 eV, so the other charges and the levels are less sure. On 67 bindings in 14 semiconductors, r²SCAN in VASP differed by 0.024 eV (2%) on average, and at most by 0.18 eV (43%), for Cu in InP. That leaves out five in which VASP ended in another spin state, and those in which it gave no value. In 58 tests of r²SCAN, PBEsol and RPBE on small cells, these settings gave forces within 0.5% of those at 600 eV with the default cores.", "charge": {"at_the_core": 1, "in_the_perfect_crystal": 1}, "binding_energy_eV": {"r²SCAN": 0.93, "HSE06": 1.0, "dielectric-dependent r²SCAN hybrid": 1.15}, "second_code": {"about": "r²SCAN single points on the same structures and k-points, in VASP at 520 eV with its own PAW files and from the same starting moments, with the charge +1 on both sides.", "binding_eV": {"VASP": 0.82, "our DFT code": 0.93}}, "by_charge": {"+1": {"r²SCAN at the core": "4 N at 1.82–2.12 Å, 0.0 μB", "r²SCAN in the perfect crystal": "4 N at 1.93 Å, 0.0 μB", "binding_eV": {"r²SCAN": 0.93, "HSE06": 1.0}}, "0": {"r²SCAN at the core": "4 N at 1.76–2.15 Å, 1.0 μB", "r²SCAN in the perfect crystal": "4 N at 1.98–2.05 Å, 1.0 μB, and metastable, as freeing carriers to a band gains 0.29 eV"}, "−1": {"r²SCAN at the core": "4 N at 1.76–2.16 Å, 0.0 μB", "r²SCAN in the perfect crystal": "leaves electrons in a band"}}, "charge_levels": {"about": "Transitions between the charges that count, in eV above the perfect crystal's valence edge, so with no shallow, hydrogen-like ones. HSE06 has only the charges that r²SCAN makes stable in or near its gap, at the core or in the crystal. The core's are given only within the window in which the clean core stays neutral, as judged by the clean array's bands and by opening or forming a bond to trap two carriers, with like trials of one.", "r²SCAN": {"crystal's_gap": 2.37, "in_the_perfect_crystal": "none found", "at_the_core": {"+1/−1": 1.81}}, "HSE06": {"crystal's_gap": 3.21, "in_the_perfect_crystal": {"+1/0": 2.94}, "at_the_core": {"+1/−1": 2.4}}}, "by_place": {"about": "r²SCAN's binding at each unlike place that it relaxed, with the charge 0 there and in the perfect crystal. It leaves out 1 where the defect didn't hold that charge or the other dislocation changed, which may be lower.", "columns": ["x from the core's middle (Å)", "y", "the clean site's volume (% over the crystal's)", "nearest atoms", "binding (eV)"], "rows": [[-1.5, -3.0, 9.9, "4 N at 1.76–2.15 Å"], [-0.4, 2.1, -5.2, "5 N at 1.98–2.22 Å", 1.66], [0.3, -3.9, 16.0, "4 N at 1.77–2.17 Å", 1.6], [-2.0, -1.1, 1.9, "4 N at 1.81–1.99 Å"], [0.4, 4.2, 8.5, "3 N at 1.84–2.09 Å", 1.21], [1.8, 5.2, -7.8, "4 N at 1.77–2.02 Å", 1.13]]}, "structures_in_r²SCAN": {"about": "Of the main states. Atoms are given in Å from the guest, with z along the line, and at the core y normal to {1-100}. The crystal's nearest neighbours are 1.95 Å apart. A Löwdin charge depends on its basis, and suits only a comparison of the two places.", "clean_core": {"period_ang": 5.18, "in_5.18_ang_of_line": {"rings_of_3_4_5_or_7_atoms": {"4": 2}, "atoms_without_their_four_usual_neighbours": {"Ga bonded to 3 N": 2, "N bonded to 3 Ga": 2}}, "shortest_and_longest_bonds_ang": {"Ga–N": [1.84, 2.31]}, "least_and_greatest_bond_angle_deg": [81, 143]}, "at_the_core": {"ang_from_the_core's_middle": 3.3, "side": "away from the extra half-plane (stretched)", "clean_site's_Voronoi_volume_percent_over_the_crystal's": 9.9, "clean_site's_neighbours": {"N": 4}, "electron's_potential_energy_at_the_clean_site_over_the_far_atoms'_eV": -0.22, "nearest_atoms": "4 N at 1.82–2.12 Å", "ang_off_its_site": 0.2, "host_atoms_that_moved_over_0.3_bonds": 0, "Lowdin_charge_e": 1.29, "moment_added_to_the_cell_muB": 0.0, "charge_correction_eV": 0.05, "atoms": ["Ti 0.00 0.00 0.00", "N -0.16 0.01 1.81", "N 1.59 -1.03 -0.14", "N -1.54 -1.07 -0.58", "N -0.44 1.79 -1.05", "Ga -0.39 1.88 2.18", "Ga 1.89 -0.98 -2.02", "Ga -1.48 -1.03 -2.56", "N 0.12 -0.08 -3.14", "Ga 0.93 3.00 -0.61", "Ga -1.53 -1.01 2.64", "Ga -1.35 -2.91 0.23", "Ga -3.22 -0.14 -0.11", "N 0.93 2.95 1.31", "Ga 1.88 -2.81 0.59", "Ga -2.05 2.72 -0.48"]}, "in_the_perfect_crystal": {"nearest_atoms": "4 N at 1.93 Å", "ang_off_its_site": 0.01, "host_atoms_that_moved_over_0.3_bonds": 0, "Lowdin_charge_e": 1.34, "moment_added_to_the_cell_muB": 0.0, "charge_correction_eV": 0.06, "atoms": ["Ti 0.00 0.00 0.00", "N -1.58 -0.91 -0.61", "N 0.00 1.83 -0.61", "N 1.58 -0.91 -0.61", "N 0.00 0.00 1.93", "Ga 1.60 -0.93 -2.60", "Ga -1.60 -0.93 -2.60", "Ga 0.00 1.85 -2.60", "N 0.00 0.00 -3.20", "Ga 1.62 -0.93 2.62", "Ga -1.62 -0.93 2.62", "Ga 0.00 1.87 2.62", "Ga 3.22 0.01 0.03", "Ga 1.60 -2.79 0.03", "Ga 1.62 2.78 0.03", "Ga -1.60 -2.79 0.03", "Ga -3.22 0.01 0.03", "Ga -1.62 2.78 0.03"]}}, "run_times": ["r²SCAN relaxation of the host alone in the dipole's cell, with a search for lower electronic states, in our DFT code (672 atoms): 1,044 s on 32 vCPUs (AMD EPYC).", "a search of a defect's sites and shapes, with the learned potential PET-MAD, 2 runs (672 atoms): 160 to 205 s each on 16 vCPUs (Intel Xeon).", "r²SCAN relaxation of the defect in the dipole's cell, with a search for lower electronic states, in our DFT code, 13 runs (672 atoms): 913 to 4,892 s each on 32 vCPUs (AMD EPYC, Intel Xeon).", "relaxations with a learned potential, and not DFT, 6 runs (672 atoms): 6 to 19 s each on one shared H100.", "r²SCAN relaxation of the host after the guest has left, in the dipole's cell, with a search for lower electronic states, in our DFT code, 2 runs (672 atoms): 44 to 49 s each on one H100.", "HSE06 single point of the defect in the dipole's cell, with a search for lower electronic states, in our DFT code, 3 runs (672 atoms): 93 to 168 s each on one H100.", "HSE06 single point of the host alone in the dipole's cell, with a search for lower electronic states, in our DFT code (672 atoms): 86 s on one H100.", "r²SCAN relaxation of carriers that the clean core traps, in the dipole's cell, with a search for lower electronic states, in our DFT code, 10 runs (672 atoms): 954 to 6,471 s each on 32 vCPUs (AMD EPYC, Intel Xeon).", "r²SCAN relaxation of the host after the guest has left, in the dipole's cell, with a search for lower electronic states, in our DFT code, 2 runs (672 atoms): 1,127 to 1,200 s each on 32 vCPUs (AMD EPYC, Intel Xeon).", "HSE06 single point of carriers that the clean core traps, in the dipole's cell, with a search for lower electronic states, in our DFT code, which lacked memory, which ended unfinished: 1,293 s on 60 vCPUs (Intel Xeon).", "HSE06 single point of carriers that the clean core traps, in the dipole's cell, with a search for lower electronic states, in our DFT code (672 atoms): 4,823 s on 32 vCPUs (Intel Xeon).", "dielectric-dependent r²SCAN hybrid single point of the defect in the dipole's cell, with a search for lower electronic states, in our DFT code, 2 runs (672 atoms): 115 to 144 s each on one H100.", "dielectric-dependent r²SCAN hybrid single point of the host alone in the dipole's cell, with a search for lower electronic states, in our DFT code (672 atoms): 103 s on one H200.", "r²SCAN relaxation of the host alone in the perfect supercell, with a search for lower electronic states, in our DFT code (672 atoms): 531 s on 32 vCPUs (AMD EPYC).", "r²SCAN relaxation of the defect in the perfect supercell, with a search for lower electronic states, in our DFT code, 3 runs (672 atoms): 808 to 5,393 s each on 32 vCPUs (AMD EPYC, Intel Xeon).", "HSE06 single point of the defect in the perfect supercell, with a search for lower electronic states, in our DFT code, 2 runs (672 atoms): 92 to 226 s each on one H100.", "HSE06 single point of the host alone in the perfect supercell, with a search for lower electronic states, in our DFT code (672 atoms): 81 s on one H100.", "dielectric-dependent r²SCAN hybrid single point of the defect in the perfect supercell, with a search for lower electronic states, in our DFT code (672 atoms): 109 s on one H100.", "dielectric-dependent r²SCAN hybrid single point of the host alone in the perfect supercell, with a search for lower electronic states, in our DFT code (672 atoms): 99 s on one H200."]}